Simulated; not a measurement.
{"formula": "CsBiS2", "space_group": "P2_1/c", "property": "relaxed structure and formation energy", "method": {"name": "r²SCAN+rVV10", "program": "dft", "known_error": "On compounds with a large volume per atom in our tests, it missed measured formation enthalpies by 0.06 eV per atom and volumes by 1.7% on average. Its competing phases and elements may have used one too. Put on one zero, their energies agreed within 0.13 meV per atom in nine of ten, but about one magnetic run in fifty ended in another state."}, "notes": ["A learned potential took the relaxation's first steps, and DFT finished it. No distortion of lower symmetry was looked for, except any that an order of spins or orbitals brings, so the crystal may be unstable against one.", "The values with spin–orbit coupling rest on a further run, with no atom moved. All the others leave it out. In our tests on four compounds of Pb, formation energies lay 0.12 eV per atom below measured enthalpies on average without the coupling, and 0.03 below with it.", "The hull is built from a list of measured and predicted phases of these elements, in the same method. Most of those were relaxed by a learned potential and then loosely by DFT, which in a few left the potential's cell as it was.", "Without spin–orbit coupling, which lowers free atoms of Tl, Pb, Bi and Po, the cohesive energy is too high.", "A label such as S1 counts that element's sites, in the structure's order.", "The formation energy is relative to bcc Cs, rhombohedral Bi and orthorhombic S₈.", "Without spin–orbit coupling, the gap in r²SCAN+rVV10 of a compound of Pb, Bi or Po can be far wider than the real one, as it is in PbTe and Bi₂Te₃.", "With spin–orbit coupling a gap in r²SCAN+rVV10 is usually too narrow, so it needn't be nearer the real one than the gap without."], "structure": {"cell": {"a": 7.756, "b": 9.572, "c": 7.315, "beta": 101.67}, "sites": [["Cs", "4e", 0.1327, 0.0668, 0.285], ["Bi", "4e", 0.4174, 0.6657, 0.3543], ["S", "4e", 0.1903, 0.7477, 0.5376], ["S", "4e", 0.3228, 0.0888, 0.8024]], "relaxed_in": "r²SCAN+rVV10", "before_relaxation": {"source": "a calculated one from the Materials Project", "space_group": "P2_1/c", "cell": {"a": 7.999, "b": 9.577, "c": 7.421, "beta": 102.49}, "sites": [["Cs", "4e", 0.1303, 0.0691, 0.2873], ["Bi", "4e", 0.415, 0.6667, 0.3586], ["S", "4e", 0.1939, 0.7455, 0.5399], ["S", "4e", 0.3274, 0.0886, 0.8043]]}}, "values": {"formation_energy_eV_per_atom": -0.905, "energy_above_hull_meV_per_atom": 30, "cohesive_energy_eV_per_atom": 3.27, "band_gap_eV": 1.93, "gap_is_direct": false, "least_direct_gap_eV": 2.12, "density_g_per_cm3": 5.07, "volume_Å3_per_atom": 33.24, "magnetic_order": "none", "formation_energy_with_spin_orbit_eV_per_atom": -0.839, "band_gap_with_spin_orbit_eV": 1.68, "least_direct_gap_with_spin_orbit_eV": 1.87, "dimensions_of_bonding": 3, "is_polar": false, "nearest_neighbours_Å": {"Bi–S": 2.54, "Cs–S": 3.53}, "neighbours": {"Cs": "8 S at 3.53 to 4.10 Å and 1 Bi at 3.94 Å [1 more S at 4.64 Å]", "Bi": "4 S at 2.54 to 2.98 Å [BiS₄, with angles of 88 to 176°; 1 more S at 3.44 Å]", "S1": "2 Bi at 2.54 and 2.74 Å (98° apart) and 4 Cs (2 at 3.53, 1 at 3.55 and 1 at 3.59 Å)", "S2": "2 Bi at 2.55 and 2.98 Å (89° apart) and 4 Cs at 3.60 to 4.10 Å"}, "shortest_distances_of_other_pairs_Å": {"Bi–Bi": 3.89}, "lowest_mixture_of_other_formulas": [{"formula": "Cs2Bi4S7", "space_group": "P2_1/m", "share_of_atoms": 0.65, "formation_energy_eV_per_atom": -0.772, "structure_is_by_analogy": true}, {"formula": "Cs3BiS3", "space_group": "P2_13", "share_of_atoms": 0.35, "formation_energy_eV_per_atom": -1.161, "structure_is_by_analogy": true}], "energy_above_that_mixture_meV_per_atom": 3}, "measured": ["Measured: band gap 1.43 eV (β, CsSbS2 type)."], "notes_on_the_results": {"notes": ["Through its 4 S, Bi shares an edge with 1 Bi, and corners with 2 Bi (Bi–S–Bi 98°). That count leaves out Cs.", "The crystal lies 30 meV per atom above another structure of this formula, one built by analogy with a form of RbBiS₂, in space group R-3m. That structure has a formation energy of −0.935 eV per atom and 30.1 Å³ per atom, and is listed with 4 atoms in its primitive cell. On its own mesh of k-points, that structure's gap is 1.6 eV in r²SCAN+rVV10.", "No moments survive from a start with parallel spins.", "The band gap is indirect, from a point near k = (0.09, 0, 0.35) to the zone-boundary point k = (0.5, 0, 0). The least direct gap lies at the zone-boundary point k = (0.5, 0, 0). Here k is in the reciprocal axes of the conventional cell."]}, "run_times": {"relaxation_and_ground_state": ["r²SCAN+rVV10 single point, 3 runs (16 atoms): from 6 s (12 k-points) to 29 s (72 k-points) on 4 vCPUs, summing to 54 s.", "r²SCAN+rVV10 relaxation (16 atoms, 20 k-points, 7 steps): 20 s on 4 vCPUs (AMD EPYC 9R45).", "r²SCAN+rVV10 single point with band energies (16 atoms, 20 k-points, bands at 65 k-points): 3 s on one H100 GPU.", "r²SCAN+rVV10 single point with band energies, 2 runs (16 atoms, 20 k-points): 12 s (bands at 10 k-points) and 43 s (bands at 32 k-points) on 4 vCPUs (Intel Xeon).", "r²SCAN+rVV10+SOC single point with band energies (16 atoms, 12 k-points, bands at 14 k-points): 37 s on 4 vCPUs (AMD EPYC 9R45).", "r²SCAN+rVV10+SOC single point with band energies (16 atoms, 12 k-points, with a search for the band edges over many further k-points): 20 s on 16 vCPUs (Intel Xeon).", "Together these used 16 vCPU-minutes and 3 s of an H100."]}}